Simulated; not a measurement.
{"formula": "Ba3PbFe2O9", "space_group": "P-3m1", "property": "Bader charges", "method": {"name": "r²SCAN+U (U = 2.5 eV on Fe), with Bader's analysis of the density", "program": "our DFT code", "known_error": "In our tests on over 100 crystals, our DFT code's and VASP's mean charges of an element differed by 0.01 e in the median, and by about 0.3 e at most, in perchlorates, where our DFT code's match a calculation with all the electrons."}, "notes": ["A Bader charge is not an oxidation state: in a salt it's usually smaller, and in an alloy it also counts how the atoms share the space.", "Our own script averages the atoms' charges, and gives any maximum of the density on a bond between two like atoms of a non-metal or metalloid to those atoms.", "Electrons between the atoms, as in an electride, count as an atom's unless the density has a maximum there.", "The values leave out spin–orbit coupling.", "The remaining notes are on the crystal's structure and ground state.", "r²SCAN+U can choose the wrong magnetic order, or give one to a crystal that really has none."], "caution": "The crystal's structure or ground state is in some doubt; see the notes after the results.", "structure": {"cell": {"a": 5.747, "c": 7.048}, "sites": [["Ba", "1a", 0, 0, 0], ["Ba", "2d", "1/3", "2/3", 0.3266], ["Pb", "1b", 0, 0, 0.5], ["Fe", "2d", "1/3", "2/3", 0.8408], ["O", "3e", 0.5, 0, 0], ["O", "6i", 0.1746, 0.8254, 0.6794]], "relaxed_in": "r²SCAN+U (U = 2.5 eV on Fe)", "starting_structure": "a calculated one from the Alexandria database"}, "values": {"mean_charges_e": {"Ba": 1.59, "Pb": 2.12, "Fe": 1.95, "O": -1.2}, "mean_basin_volumes_Å3": {"Ba": 21.0, "Pb": 12.7, "Fe": 7.1, "O": 12.4}}, "ground_state": {"method": "r²SCAN+U", "program": "our DFT code", "energy_above_hull_meV_per_atom": 48, "magnetic_order": "ferromagnetic", "kind_of_order_is_decided_in_this_method": false}, "notes_on_the_results": {"notes": ["The remaining notes are on the crystal's structure and ground state.", "The magnetic order is undecided, since the lowest states are too close to rank with confidence.", "The Fe ions lie on a symmetry axis and, by a rough count from the net moment, may have their d level partly filled, and no run started from a Jahn–Teller distortion that alternates from ion to ion. So r²SCAN+U could have missed a gap that needs such a distortion, or an order of the orbitals or charges.", "The crystal comes out as a metal with its U, which suits insulators: a U favours moments, and an order of charges or orbitals that would open a gap can be missed."]}, "run_times": {"this_property": ["Our DFT code, r²SCAN+U single point with Bader charges (15 atoms, 486 k-points, spin-polarised): 22 s on 16 vCPUs (AMD EPYC)."]}}